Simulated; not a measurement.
{"formula": "LaNpO2S", "space_group": "P3m1", "property": "relaxed structure and formation energy", "method": {"name": "r²SCAN", "program": "dft", "known_error": "On compounds of Pa to Cm in our tests, with or without rVV10, it missed over 50 measured formation enthalpies by 0.07 to 0.08 eV per atom and 147 volumes by 2.2% on average."}, "notes": ["A learned potential took the relaxation's first steps, and DFT finished it. No distortion of lower symmetry was looked for, except any that an order of spins or orbitals brings, so the crystal may be unstable against one.", "The values with spin–orbit coupling rest on a further run, with no atom moved and the spins started along c. All the others leave it out. With Pa to Cm we haven't tested the coupling's effect on the formation energy against measurement, and it can differ much between functionals and between programs.", "The hull is built from a list of measured and predicted phases of these elements, in the same method. Most of those were relaxed by a learned potential and then loosely by DFT, which in a few left the potential's cell as it was.", "In our tests the cohesive energies of Th to Cm missed by up to 1 eV per atom.", "A label such as O1 counts that element's sites, in the structure's order.", "Our list of phases has no other structure of this formula, so none was compared.", "A partly filled 5f shell has several states in r²SCAN, and a calculation can end in one that is up to 0.1 eV per atom above the lowest, with another gap and another ranking of the magnetic orders.", "The moments on neptunium are the spins alone, without the orbital moment, which opposes the spin and is usually as large or larger. The real moments on neptunium, and their order, may be quite different, or they may vanish.", "Neptunium has no stable isotope, so this crystal is radioactive.", "With spin–orbit coupling a gap in r²SCAN is usually too narrow, so it needn't be nearer the real one than the gap without.", "r²SCAN can choose the wrong magnetic order, or give one to a crystal that really has none."], "caution": "Some of these results are doubtful; see the notes after them.", "values": {"formation_energy_eV_per_atom": -3.3, "energy_above_hull_meV_per_atom": 5, "cohesive_energy_eV_per_atom": 6.69, "band_gap_eV": 0.93, "density_g_per_cm3": 7.68, "volume_Å3_per_atom": 19.04, "magnetic_order": "ferromagnetic", "kind_of_order_is_decided_in_this_method": false, "net_moment_μB_per_formula_unit": 4.0, "formation_energy_with_spin_orbit_eV_per_atom": -3.266, "band_gap_with_spin_orbit_eV": 0.69, "dimensions_of_bonding": 3, "is_polar": true, "nearest_neighbours_Å": {"Np–O": 2.34, "La–O": 2.41, "Np–S": 3.0}, "neighbours": {"La": "4 O (3 at 2.41 and 1 at 2.46 Å) and 3 S at 3.01 Å", "Np": "4 O (1 at 2.34 and 3 at 2.38 Å) and 3 S at 3.00 Å", "O1": "3 Np at 2.38 Å and 1 La at 2.46 Å", "O2": "1 Np at 2.34 Å and 3 La at 2.41 Å", "S": "3 Np at 3.00 Å and 3 La at 3.01 Å"}, "shortest_distances_of_other_pairs_Å": {"La–Np": 3.82, "La–La": 3.99, "Np–Np": 3.99}, "lowest_mixture_of_other_formulas": [{"formula": "La2O2S", "space_group": "P-3m1", "share_of_atoms": 0.5, "formation_energy_eV_per_atom": -3.46, "structure_is_from": "the Materials Project"}, {"formula": "Np2O2S", "space_group": "P-3m1", "share_of_atoms": 0.5, "formation_energy_eV_per_atom": -3.15, "structure_is_from": "the Materials Project"}], "energy_above_that_mixture_meV_per_atom": 5}, "structure": {"cell": {"a": 3.993, "c": 6.892}, "sites": [["La", "1a", 0, 0, 0], ["Np", "1b", "1/3", "2/3", 0.4412], ["O", "1a", 0, 0, 0.3574], ["O", "1b", "1/3", "2/3", 0.1022], ["S", "1c", "2/3", "1/3", 0.72]], "relaxed_in": "r²SCAN", "before_relaxation": {"source": "a calculated one from the Open Quantum Materials Database", "space_group": "P3m1", "cell": {"a": 4.016, "c": 6.904}, "sites": [["La", "1a", 0, 0, 0], ["Np", "1b", "1/3", "2/3", 0.4438], ["O", "1a", 0, 0, 0.3491], ["O", "1b", "1/3", "2/3", 0.0909], ["S", "1c", "2/3", "1/3", 0.7177]]}}, "notes_on_the_results": {"notes": ["Through its 4 O and 3 S, La shares edges with 6 La and 6 Np, and corners with 3 Np. Through its 4 O and 3 S, Np shares edges with 6 La and 6 Np, and corners with 3 La.", "The formation energy is relative to double hcp La, α-Np, O₂ molecules and orthorhombic S₈.", "The magnetic order is undecided, since the lowest states are too close to rank with confidence.", "The gap depends on the order: in r²SCAN and on the same k-points, another state, with opposed spins and no net moment, has a gap that is 0.13 eV wider.", "A distortion to a lower symmetry strains the crystal by up to 0.2% and shifts atoms by up to 0.01 Å, which is averaged out in the structure that is given. Before that averaging, Np has 4 O (1 at 2.34, 2 at 2.37 and 1 at 2.39 Å).", "Whether the band gap is direct is left open, since the calculated cell, of 20 atoms, is nearly 4 copies of a smaller one, whose bands it folds together. r²SCAN puts the filled 5f levels of neptunium too high and the empty ones too low, so the real gap may be much wider than r²SCAN's, as it was by 1.5 to 2 eV in our tests of three dioxides."]}, "run_times": {"relaxation_and_ground_state": ["The learned potential PET-OMat, first guess at the structure, which DFT may not use (5 atoms): 10 s on 4 vCPUs (AMD EPYC).", "r²SCAN single point, 10 runs (spin-polarised): from 25 s (5 atoms, 192 k-points, light settings) to 2.1 min (5 atoms, 384 k-points) on 4 vCPUs (Intel Xeon), summing to 11 min.", "r²SCAN single point, 4 runs (20 atoms, spin-polarised): from 29 s (48 k-points, light settings) to 6.5 min (96 k-points) on 16 vCPUs, summing to 11 min.", "r²SCAN relaxation (5 atoms, 243 k-points, spin-polarised, 7 steps): 1.7 min on 4 vCPUs (Intel Xeon).", "r²SCAN relaxation, 2 runs (20 atoms, spin-polarised): 13 min (30 k-points, 9 steps) and 64 min (50 k-points, 16 steps) on 16 vCPUs (Intel Xeon).", "r²SCAN relaxation (20 atoms, 96 k-points, spin-polarised, 2 steps): 11 min on 32 vCPUs (Intel Xeon).", "r²SCAN relaxation, with its SCF unconverged, 3 runs (20 atoms, spin-polarised): from 2.1 min (30 k-points) to 8.7 min (96 k-points) on 16 vCPUs, summing to 14 min.", "r²SCAN single point with band energies, 4 runs (20 atoms, spin-polarised): from 5.7 min (36 k-points, bands at 16 k-points) to 15 min (96 k-points, bands at 30 k-points) on 16 vCPUs (Intel Xeon), summing to 44 min.", "r²SCAN+SOC single point with band energies, 2 runs (20 atoms, 36 k-points): 40 min (bands at 16 k-points) and 63 min (with a search for the band edges over many further k-points) on 16 vCPUs (Intel Xeon).", "Together these used 73 vCPU-hours."]}}